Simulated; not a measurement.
{"formula": "MnBPO4(OH)2", "space_group": "P3_221", "property": "magnetic ground state among collinear orders", "method": {"name": "r²SCAN+U (U = 1.7 eV on Mn)", "program": "dft", "known_error": "On oxides and halides with a U in our tests, it told rightly whether a magnet has a net moment or is an antiferromagnet in 158 of 184, missed measured ordered moments by 0.3 μB on average, and gave an order to 10 of 11 that really have none. Its competing phases and elements may have used any of our builds. Put on one zero, their energies agreed within 0.13 meV per atom in nine of ten, but about one magnetic run in fifty ended in another state."}, "notes": ["The moments are spins alone, and a site's is that within a sphere whose radius is about 0.4 of its atom's shortest bond.", "A label such as Mn1 counts that element's sites, in the structure's order.", "In our tests on oxides of divalent Mn or Ni, the gap in r²SCAN with a U was mostly too narrow, by up to 1.8 eV."], "caution": "Some of these results are doubtful; see the notes after them.", "values": {"magnetic_order": "ferrimagnetic", "kind_of_order_is_decided_in_this_method": true, "net_moment_μB_per_formula_unit": 0.0, "site_moments_μB": {"Mn1": 4.27, "Mn2": -4.32}, "list_of_orders": [{"order": "spins opposed in all of the Mn1–Mn2 pairs at 3.32 Å, none of the Mn1–Mn1 pairs at 4.60 Å and 1/3 of the Mn1–Mn2 pairs at 5.65 Å", "energy_meV_per_magnetic_atom": -1.8}, {"order": "the ground state's order (spins opposed in all of the Mn1–Mn2 pairs at 3.32 Å, none of the Mn1–Mn1 pairs at 4.60 Å and all of the Mn1–Mn2 pairs at 5.65 Å)", "energy_meV_per_magnetic_atom": -1.7}, {"order": "spins opposed in 2/3 of the Mn1–Mn2 pairs at 3.32 Å, none of the Mn1–Mn1 pairs at 4.60 Å and 2/3 of the Mn1–Mn2 pairs at 5.65 Å", "energy_meV_per_magnetic_atom": -1.3}, {"order": "parallel spins", "energy_meV_per_magnetic_atom": 0}]}, "structure": {"cell": {"a": 7.559, "c": 12.936}, "sites": [["Mn", "3a", 0.1229, 0, "2/3"], ["Mn", "3b", 0.2558, 0, "1/6"], ["H", "6c", 0.024, 0.6262, 0.733], ["H", "6c", 0.2851, 0.5995, 0.9291], ["B", "6c", 0.2404, 0.5483, 0.4621], ["P", "6c", 0.0881, 0.3334, 0.0986], ["O", "6c", 0.0137, 0.2248, 0.6657], ["O", "6c", 0.0453, 0.457, 0.5173], ["O", "6c", 0.0772, 0.8658, 0.5101], ["O", "6c", 0.1544, 0.7508, 0.7249], ["O", "6c", 0.2087, 0.5853, 0.8659], ["O", "6c", 0.2453, 0.7146, 0.3975]], "relaxed_in": "r²SCAN+U (U = 1.7 eV on Mn)", "starting_structure": "a calculated one from the Materials Project"}, "ground_state": {"method": "r²SCAN+U", "program": "dft", "energy_above_hull_meV_per_atom": 0}, "notes_on_the_results": {"notes": ["By their coarse meshes of k-points, the list's energies can be several meV off.", "Its opposed Mn moments are equal, as in an antiferromagnet, and it counts as ferrimagnetic only because no symmetry relates their sites. Spins are opposed in all of the Mn1–Mn2 pairs at 3.32 Å and in none of the Mn1–Mn1 pairs at 4.60 Å.", "No state is clearly lower than this one, of those found from 15 collinear starts. The list's distances and energies, per Mn, are from rougher runs with fewer k-points, on the structure relaxed from parallel spins. With the full k-points, and relaxed only where that promised a gain, this state lies 1.7 meV per Mn below parallel spins. Relaxing this order promised next to no gain, so its structure is the one to which the parallel start relaxed. The list leaves out further states, from −1.3 up."]}}